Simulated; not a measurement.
{"formula": "Fe2Rh5Sn", "space_group": "Pbam", "property": "magnetic ground state among collinear orders", "method": {"name": "r²SCAN", "program": "dft", "known_error": "On metals of V to Ni other than oxides and halides in our tests, it told rightly whether a magnet has a net moment or is an antiferromagnet in 82 of 96, made strong magnets' net moments 14% too large on average, and gave moments to 13 of 22 that have no magnetic order. Its competing phases and elements may have used any of our builds. Put on one zero, their energies agreed within 0.13 meV per atom in nine of ten, but about one magnetic run in fifty ended in another state."}, "notes": ["The moments are spins alone, and a site's is that within a sphere whose radius is about 0.4 of its atom's shortest bond.", "A label such as Rh1 counts that element's sites, in the structure's order.", "The values with spin–orbit coupling rest on a further run, with no atom moved and the spins started along c. All the others leave it out.", "The polarisation is averaged over about 0.1 eV.", "Moments that are too large can reverse the polarisation's sign, as they do in iron.", "r²SCAN puts the magnetic metals Cr, Fe and Co too low in energy beside many of their compounds, so one that has been made can seem unstable, most of all where that element is among its competing phases.", "In our tests r²SCAN made most magnetic metals' net moments too large, a few by over half. A weak moment can be several times too large, and even a large one may not be real."], "caution": "Some of these results are doubtful; see the notes after them.", "values": {"magnetic_order": "ferromagnetic", "kind_of_order_is_decided_in_this_method": true, "net_moment_μB_per_formula_unit": 9.48, "magnetisation_T": 0.96, "site_moments_μB": {"Fe": 3.43, "Rh1": 0.54, "Rh2": 0.56, "Rh3": 0.66, "Sn": -0.04}, "spin_polarisation_at_fermi_level_percent": 37, "with_spin_orbit": {"sizes_of_spin_moments_μB": {"Fe": 3.43, "Rh": {"from": 0.53, "to": 0.65}}, "net_spin_moment_μB_per_formula_unit": 9.44}, "without_it_on_the_same_k_points": {"sizes_of_spin_moments_μB": {"Fe": 3.43, "Rh": {"from": 0.53, "to": 0.66}}, "net_spin_moment_μB_per_formula_unit": 9.45}, "list_of_orders": [{"order": "parallel spins", "energy_meV_per_magnetic_atom": 0}, {"order": "spins opposed in none of the Fe–Fe pairs at 3.56 Å, none at 3.58 Å and half at 4.03 Å", "energy_meV_per_magnetic_atom": 43}, {"order": "spins opposed in half of the Fe–Fe pairs at 3.56 Å, all at 3.58 Å and none at 4.03 Å", "energy_meV_per_magnetic_atom": 59}, {"order": "spins opposed in half of the Fe–Fe pairs at 3.56 Å, none at 3.58 Å and all at 4.03 Å", "energy_meV_per_magnetic_atom": 66}, {"order": "spins opposed in all of the Fe–Fe pairs at 3.56 Å, none at 3.58 Å and none at 4.03 Å", "energy_meV_per_magnetic_atom": 70}]}, "structure": {"cell": {"a": 5.368, "b": 10.613, "c": 4.027}, "sites": [["Fe", "4g", 0.1869, 0.1398, 0], ["Rh", "2b", 0, 0, 0.5], ["Rh", "4g", 0.2093, 0.3822, 0], ["Rh", "4h", 0.0622, 0.7504, 0.5], ["Sn", "2d", 0, 0.5, 0.5]], "relaxed_in": "r²SCAN", "starting_structure": "a calculated one from the Alexandria database"}, "ground_state": {"method": "r²SCAN", "program": "dft", "energy_above_hull_meV_per_atom": 49}, "notes_on_the_results": {"notes": ["By their coarse meshes of k-points, the list's energies can be several meV off.", "This is the lowest state found from 15 collinear starts. The list's distances and energies, per Fe, are from rougher runs with fewer k-points, on the structure relaxed from parallel spins. With the two compared states relaxed and with the full k-points, the best other state (spins opposed in half of the pairs at 3.56 Å, all at 3.58 Å and none at 4.03 Å) lies 37 meV per Fe higher. The list leaves out further states, from +67 up."]}}